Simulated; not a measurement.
{"formula": "RbKMg2P2", "space_group": "P4mm", "property": "electric field gradients and quadrupole couplings", "method": {"name": "r²SCAN+rVV10", "program": "dft", "known_error": "In our tests on 74 crystals, 83 quadrupole couplings of various elements lay typically 10% from the measured ones, and within 25% four times in five, though small ones can be far off."}, "notes": ["The gradients are for atoms at rest. Vzz is the tensor's principal value of largest size. A coupling is the size of eQVzz/h, for the isotope's tabulated quadrupole moment Q (Stone, IAEA, INDC(NDS)-0833, 2021). A site's number counts its element's sites in the structure's order.", "The remaining notes are on the crystal's structure and ground state.", "The gap in r²SCAN+rVV10 is typically 20 to 30% too narrow, by our tests."], "structure": {"cell": {"a": 4.455, "c": 7.712}, "sites": [["Rb", "1a", 0, 0, 0], ["K", "1b", 0.5, 0.5, 0.2793], ["Mg", "2c", 0.5, 0, 0.6329], ["P", "1a", 0, 0, 0.4517], ["P", "1b", 0.5, 0.5, 0.8128]], "relaxed_in": "r²SCAN+rVV10", "starting_structure": "a calculated one from the Open Quantum Materials Database"}, "values": {"sites": {"Rb": {"Vzz_1e21_V_per_m2": -0.66, "asymmetry": 0.0, "isotope": "87Rb", "quadrupole_coupling_size_MHz": 2.13, "highest_NQR_line_MHz": 1.06}, "K": {"Vzz_1e21_V_per_m2": 0.53, "asymmetry": 0.0, "isotope": "39K", "quadrupole_coupling_size_MHz": 0.769, "highest_NQR_line_MHz": 0.385}, "Mg": {"Vzz_1e21_V_per_m2": 0.74, "asymmetry": 0.18, "Vzz_axis": "along c", "isotope": "25Mg", "quadrupole_coupling_size_MHz": 3.54, "highest_NQR_line_MHz": 1.06}, "P1": {"Vzz_1e21_V_per_m2": -0.056, "asymmetry": 0.0}, "P2": {"Vzz_1e21_V_per_m2": 0.77, "asymmetry": 0.0}}}, "ground_state": {"method": "r²SCAN+rVV10", "program": "dft", "energy_above_hull_meV_per_atom": 4, "magnetic_order": "none"}, "run_times": {"this_property": ["r²SCAN+rVV10 single point with electric field gradients (6 atoms, 294 k-points): 7 s on 4 vCPUs (AMD EPYC)."]}}